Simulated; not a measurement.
{"material": "amorphous SiO₂/largely crystalline HfO₂ with an oxide layer of V", "family": "dipole layers between amorphous silica and largely crystalline hafnia", "design": {"dopant": "V", "codopant": null, "share": 50}, "added_cations_1e14_per_cm2": {"V": 7.26}, "method": "Learned potentials made this structure. NEP89 quenched the two films, and PET-MAD relaxed them, and then, with every mass set to 25 u, melted the middle of the stack at 5000 K, held it at 3200 K for 4.5 ps, cooled it to 1400 K in 9 ps and then to 100 K, and relaxed it. r²SCAN at 500 eV (PAW, Γ point, dipole correction) then relaxed it for up to 12 steps, towards 0.12 eV/Å. Atoms tagged 0 stayed where the potentials put them, and those tagged 2 moved as one body. The undoped stacks' and crystalline oxides' values were calculated beforehand in the DFT code, with the same PAW files. A threshold shift is the vacuum step of a blank, which is the same stack with a layer of HfO₂, less this stack's.", "check_against_measurements": "This method missed its check: for six elements, differences between mean shifts were 0.32 V off, where 0.25 was allowed and predicting no change gives 0.44. That supports a large change's direction, and not its size. The other quantities are unchecked. No measured shift was compared for V.", "limits": "There is no silicon channel, gate metal or fixed charge, and the layer was put at the interface by hand. The potentials have no explicit long-range electrostatics. PET-MAD's energies favour large dipoles more than r²SCAN's do, so it probably exaggerates differences between layers. The slab's free faces can set its gap. The melt's height is fixed by an assumed volume for each oxide, which the added thickness mostly repeats.", "note": "This is one small glass. Its step scatters from glass to glass by 0.6 to 1.2 V, depending on the layer, so only the mean of many is a prediction. A state's shares are as the DFT code divides it among the atoms, and another division would give other shares.", "zero_of_the_shifts": "The blank only adds HfO₂ to HfO₂, which should shift nothing, yet its vacuum step lies 0.26 ± 0.05 V from that of the stack with no layer, for an unknown cause. So the zero of these shifts is unsure by about that much, and those from the blank were mostly more negative than the measured ones.", "threshold_shift_of_all_cells_V": {"mean": -0.254, "standard_error": 0.067, "cells": 125, "mean_from_the_stack_with_no_layer": 0.003}, "r2SCAN": {"vacuum_step_hafnia_less_silica_eV": -0.935, "slab_gap_eV": 1.647, "highest_filled_state_shares": {"Si": 0.0, "O": 0.93, "Hf": 0.06, "V": 0.01}, "lowest_empty_state_shares": {"Si": 0.0, "O": 0.25, "Hf": 0.03, "V": 0.72}, "threshold_shift_V": -0.538, "largest_force_left_eV_per_angstrom": 0.115, "dopants": {"V": {"effective_coordination_number": 3.9, "oxygen_bond_angstrom": 1.723, "share_of_its_oxygens_on_Si": 0.21, "share_of_its_oxygens_on_Hf": 0.55}}, "Si_O_Si_bridges": 45, "oxygens_on_one_Si": 6, "O_O_bonds": 0}, "structure_from_the_learned_potentials": {"cell_angstrom": [10.5, 10.5, 30.0], "elements": "Si Si O O O O O Si O O Si O O O Si O O O Si O O Si Si O O O O Si O O O O Si O Si O Si O Si O O O O O Si O Si Si Si O O Si Si O O O O O O Si O O O O O Si O Si Si O Si O O O O Hf O Hf Hf Hf O O O O O O Hf Hf Hf O O O Hf Hf Hf O O O O O Hf O O O O Hf Hf O O Hf O Hf O O O Hf Hf O O O Hf Hf O O Hf O Hf Hf O Hf O Hf O O O O O O O O O O O O V O O O V O O V O O O O O V V O O V O O O O O O V O O V", "tags": "0001110101000000110010010001101100011110110111111000000001011011000101102221221221121121121221121121222211112222121212121211112221221111111122221111111111111111111111111111", "positions_angstrom": [[7.484, 8.54, 6.252], [7.099, 0.85, 6.241], [1.597, 6.34, 5.91], [5.776, 0.164, 11.869], [5.339, 4.366, 12.22], [8.442, 0.204, 11.476], [4.735, 9.194, 8.919], [2.321, 10.34, 11.12], [6.748, 2.186, 5.374], [9.635, 2.566, 11.437], [2.865, 2.581, 6.377], [6.34, 3.605, 7.485], [8.898, 7.745, 6.299], [1.711, 3.65, 5.94], [1.023, 4.974, 6.552], [5.766, 0.5, 7.141], [2.635, 4.16, 13.012], [7.984, 4.372, 12.113], [5.43, 6.338, 6.016], [4.28, 2.982, 5.737], [6.804, 2.408, 11.018], [6.027, 9.98, 8.391], [9.657, 0.68, 8.071], [10.132, 9.227, 18.336], [5.428, 6.012, 7.631], [2.886, 7.628, 7.867], [1.308, 4.886, 8.153], [3.915, 3.593, 12.095], [1.052, 6.446, 10.558], [9.919, 5.189, 6.36], [6.764, 0.316, 9.515], [7.944, 2.234, 13.661], [6.574, 5.019, 8.268], [10.076, 2.051, 8.865], [5.82, 3.424, 5.944], [1.415, 3.092, 10.197], [6.987, 0.792, 11.017], [4.089, 2.128, 12.695], [0.279, 7.25, 11.759], [6.456, 7.503, 5.586], [2.975, 1.042, 10.227], [9.856, 4.61, 9.751], [7.07, 8.876, 7.8], [6.092, 3.79, 16.484], [6.621, 4.011, 11.271], [6.524, 4.785, 9.857], [8.922, 3.179, 12.771], [4.562, 0.603, 12.848], [9.766, 9.99, 10.831], [3.097, 2.569, 7.977], [2.08, 8.963, 5.781], [1.762, 10.338, 6.611], [2.645, 7.499, 6.262], [8.332, 1.097, 7.261], [2.472, 10.2, 8.055], [7.482, 9.965, 5.441], [10.321, 6.966, 8.31], [2.521, 8.945, 10.283], [4.007, 6.961, 5.573], [0.428, 5.747, 9.24], [3.211, 10.251, 12.495], [2.395, 1.121, 5.856], [9.591, 10.054, 9.218], [3.796, 3.509, 10.461], [0.201, 0.15, 6.941], [9.241, 6.435, 7.189], [7.943, 5.784, 7.881], [10.32, 3.077, 10.067], [3.154, 8.936, 8.789], [0.718, 0.11, 11.319], [2.808, 2.536, 9.6], [5.884, 4.93, 5.288], [5.662, 4.2, 22.695], [5.665, 7.701, 22.689], [8.19, 0.707, 22.89], [10.038, 7.788, 20.375], [8.187, 7.705, 22.886], [4.406, 0.7, 24.273], [5.298, 0.451, 20.553], [9.656, 4.203, 24.285], [2.936, 7.698, 22.88], [9.802, 6.248, 12.551], [9.694, 5.86, 20.71], [0.415, 0.714, 22.691], [9.406, 3.597, 18.943], [1.338, 7.489, 19.315], [4.407, 4.199, 24.278], [0.248, 2.706, 17.369], [2.886, 9.058, 19.565], [5.696, 2.453, 24.652], [4.49, 2.361, 20.813], [0.412, 4.201, 22.702], [9.656, 7.704, 24.273], [7.875, 9.699, 19.024], [0.156, 4.18, 20.597], [3.256, 2.446, 24.707], [1.526, 9.638, 20.923], [1.448, 4.128, 18.685], [0.448, 9.455, 24.636], [8.084, 7.796, 19.661], [1.824, 9.451, 23.168], [0.414, 7.7, 22.691], [2.94, 0.704, 22.882], [3.257, 9.449, 24.694], [4.007, 4.399, 19.435], [0.177, 0.733, 20.566], [5.666, 4.095, 20.554], [1.361, 7.823, 12.847], [8.506, 5.959, 24.706], [9.659, 0.705, 24.276], [5.667, 0.711, 22.693], [1.82, 2.451, 23.181], [2.98, 7.728, 15.05], [5.695, 9.452, 24.64], [7.05, 2.61, 21.077], [7.072, 5.953, 23.178], [2.958, 2.458, 19.465], [8.187, 4.204, 22.898], [4.3, 9.231, 21.041], [3.257, 5.954, 24.704], [5.852, 7.871, 20.463], [7.074, 9.455, 23.177], [1.653, 2.523, 21.069], [6.633, 6.71, 16.418], [7.858, 4.831, 16.43], [9.063, 1.055, 19.027], [4.405, 7.698, 24.268], [1.82, 5.948, 23.18], [8.509, 9.454, 24.704], [2.559, 5.849, 19.327], [0.446, 5.956, 24.652], [7.072, 2.455, 23.183], [1.824, 5.508, 21.046], [1.127, 1.521, 18.862], [6.872, 9.627, 21.112], [4.012, 7.242, 19.491], [6.406, 5.917, 20.949], [9.177, 3.378, 16.426], [9.406, 9.705, 20.735], [9.496, 2.439, 21.044], [8.508, 2.453, 24.712], [5.696, 5.952, 24.645], [0.448, 2.45, 24.655], [2.936, 4.2, 22.895], [1.489, 7.543, 14.606], [0.229, 0.816, 16.535], [7.902, 9.125, 17.055], [5.867, 9.256, 18.962], [0.616, 9.718, 17.053], [9.074, 6.457, 16.881], [6.857, 3.64, 18.828], [6.989, 1.022, 14.674], [1.492, 3.297, 15.663], [10.274, 3.662, 13.599], [3.548, 0.502, 19.418], [2.184, 9.549, 17.607], [4.379, 2.281, 17.731], [8.179, 6.375, 13.331], [8.23, 2.443, 19.674], [6.841, 1.332, 16.397], [5.28, 0.565, 14.303], [7.995, 7.642, 16.239], [9.836, 8.432, 11.208], [6.671, 1.209, 19.039], [1.128, 5.766, 14.803], [6.999, 6.842, 12.384], [0.51, 8.582, 15.629], [7.869, 5.084, 14.518], [6.002, 2.452, 17.534], [8.379, 7.689, 14.493], [7.848, 10.234, 14.521], [1.307, 4.161, 14.242]]}, "structure_after_r2SCAN": {"cell_angstrom": [10.5, 10.5, 30.0], "elements": "Si Si O O O O O Si O O Si O O O Si O O O Si O O Si Si O O O O Si O O O O Si O Si O Si O Si O O O O O Si O Si Si Si O O Si Si O O O O O O Si O O O O O Si O Si Si O Si O O O O Hf O Hf Hf Hf O O O O O O Hf Hf Hf O O O Hf Hf Hf O O O O O Hf O O O O Hf Hf O O Hf O Hf O O O Hf Hf O O O Hf Hf O O Hf O Hf Hf O Hf O Hf O O O O O O O O O O O O V O O O V O O V O O O O O V V O O V O O O O O O V O O V", "tags": "0001110101000000110010010001101100011110110111111000000001011011000101102221221221121121121221121121222211112222121212121211112221221111111122221111111111111111111111111111", "positions_angstrom": [[7.484, 8.54, 6.252], [7.099, 0.85, 6.241], [1.597, 6.34, 5.91], [5.834, 0.221, 11.887], [5.461, 4.365, 12.187], [8.492, 0.195, 11.446], [4.735, 9.194, 8.919], [2.374, 10.349, 11.136], [6.748, 2.186, 5.374], [9.725, 2.553, 11.434], [2.865, 2.581, 6.377], [6.34, 3.605, 7.485], [8.898, 7.745, 6.299], [1.711, 3.65, 5.94], [1.023, 4.974, 6.552], [5.766, 0.5, 7.141], [2.763, 4.303, 12.821], [8.09, 4.348, 12.205], [5.43, 6.338, 6.016], [4.28, 2.982, 5.737], [6.922, 2.419, 10.999], [6.027, 9.98, 8.391], [9.657, 0.68, 8.071], [11.055, 9.47, 18.23], [5.428, 6.012, 7.631], [2.886, 7.628, 7.867], [1.308, 4.886, 8.153], [4.037, 3.628, 12.001], [1.127, 6.457, 10.502], [9.919, 5.189, 6.36], [6.768, 0.317, 9.511], [8.157, 2.158, 13.669], [6.574, 5.019, 8.268], [10.076, 2.051, 8.865], [5.82, 3.424, 5.944], [1.47, 3.096, 10.18], [7.045, 0.801, 11.001], [4.106, 2.175, 12.647], [0.365, 7.259, 11.706], [6.456, 7.503, 5.586], [3.024, 1.045, 10.233], [9.888, 4.607, 9.765], [7.07, 8.876, 7.8], [6.888, 3.689, 16.238], [6.769, 4.017, 11.283], [6.627, 4.788, 9.865], [9.083, 3.163, 12.798], [4.616, 0.667, 12.858], [9.818, 9.982, 10.819], [3.097, 2.569, 7.977], [2.08, 8.963, 5.781], [1.762, 10.338, 6.611], [2.645, 7.499, 6.262], [8.332, 1.097, 7.261], [2.472, 10.2, 8.055], [7.482, 9.965, 5.441], [10.321, 6.966, 8.31], [2.555, 8.956, 10.293], [4.007, 6.961, 5.573], [0.439, 5.749, 9.23], [3.272, 10.286, 12.514], [2.395, 1.121, 5.856], [9.624, 10.047, 9.209], [3.893, 3.512, 10.38], [0.201, 0.15, 6.941], [9.241, 6.435, 7.189], [7.943, 5.784, 7.881], [10.374, 3.076, 10.058], [3.154, 8.936, 8.789], [0.765, 0.103, 11.316], [2.858, 2.531, 9.591], [5.884, 4.93, 5.288], [6.544, 4.425, 22.461], [6.546, 7.926, 22.454], [9.071, 0.932, 22.655], [10.957, 8.077, 20.207], [9.068, 7.93, 22.652], [5.287, 0.925, 24.038], [6.116, 0.634, 20.363], [10.537, 4.428, 24.05], [3.817, 7.922, 22.645], [9.956, 6.212, 12.505], [10.611, 6.147, 20.521], [1.296, 0.938, 22.457], [10.133, 3.98, 18.731], [2.208, 7.686, 19.095], [5.288, 4.423, 24.044], [0.942, 2.747, 17.226], [3.738, 9.239, 19.336], [6.577, 2.677, 24.418], [5.368, 2.576, 20.576], [1.293, 4.425, 22.467], [10.537, 7.928, 24.039], [8.748, 9.934, 18.852], [1.011, 4.448, 20.375], [4.138, 2.671, 24.473], [2.335, 9.794, 20.693], [2.242, 4.301, 18.498], [1.329, 9.68, 24.401], [8.992, 8.041, 19.474], [2.705, 9.676, 22.934], [1.295, 7.924, 22.456], [3.821, 0.928, 22.648], [4.138, 9.673, 24.459], [4.853, 4.604, 19.193], [1.053, 0.96, 20.346], [6.502, 4.323, 20.318], [1.488, 7.894, 12.711], [9.387, 6.183, 24.472], [10.54, 0.929, 24.042], [6.548, 0.935, 22.459], [2.701, 2.675, 22.947], [3.461, 7.631, 14.574], [6.576, 9.676, 24.406], [7.941, 2.898, 20.833], [7.953, 6.178, 22.944], [3.799, 2.668, 19.259], [9.068, 4.429, 22.664], [5.14, 9.408, 20.829], [4.138, 6.178, 24.47], [6.693, 8.068, 20.224], [7.956, 9.68, 22.942], [2.498, 2.732, 20.847], [7.46, 6.709, 16.813], [8.63, 4.807, 16.745], [9.959, 1.368, 18.668], [5.286, 7.923, 24.034], [2.701, 6.173, 22.946], [9.39, 9.679, 24.47], [3.401, 6.034, 19.055], [1.327, 6.18, 24.418], [7.953, 2.679, 22.949], [2.728, 5.717, 20.801], [2.004, 1.674, 18.648], [7.713, 9.838, 20.886], [4.866, 7.438, 19.251], [7.263, 6.128, 20.693], [9.78, 3.257, 16.353], [10.219, 10.009, 20.531], [10.363, 2.667, 20.751], [9.389, 2.678, 24.478], [6.577, 6.177, 24.41], [1.329, 2.675, 24.421], [3.817, 4.424, 22.661], [1.903, 7.576, 14.4], [1.098, 0.916, 16.308], [8.839, 9.208, 16.942], [6.728, 9.495, 18.749], [1.489, 9.853, 16.877], [9.948, 6.418, 16.849], [7.658, 3.854, 18.532], [7.144, 0.916, 14.565], [1.979, 3.419, 15.458], [10.484, 3.646, 13.562], [4.364, 0.689, 19.264], [3.088, 9.678, 17.346], [5.076, 2.417, 17.518], [8.476, 6.341, 13.548], [9.066, 2.698, 19.432], [7.269, 1.082, 16.299], [5.358, 0.713, 14.305], [8.794, 7.616, 16.357], [9.879, 8.419, 11.183], [7.546, 1.449, 18.877], [1.371, 5.86, 14.659], [7.111, 6.765, 12.857], [1.174, 8.67, 15.546], [8.426, 5.088, 14.743], [6.709, 2.443, 17.324], [8.93, 7.702, 14.603], [7.792, 10.043, 14.224], [1.527, 4.252, 14.091]]}, "run_times": ["melt and quench of 2 cells with the learned potential PET-MAD, 64 runs (172 atoms): 2,081 to 5,936 s each on 4 vCPUs (AMD EPYC, Intel Xeon).", "r²SCAN relaxation, 128 runs (172 atoms): 104 to 733 s each on 16 vCPUs (AMD EPYC, Intel Xeon).", "HSE06 single point, 4 runs (172 atoms): 557 to 805 s each on 16 vCPUs (AMD EPYC)."]}